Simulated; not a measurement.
{"formula": "Ta2Pt9In", "space_group": "P4/mmm", "property": "optical response and colour of a metal", "method": {"name": "r²SCAN", "program": "dft", "known_error": "In our tests on 21 metals, its reflectance near 633 nm missed the measured one by 4 percentage points in the median, but by 19 to 28 in copper, TiN and AuAl₂, and in an earlier test by 38 in VN."}, "notes": ["The spectrum is that of independent particles, without local fields or spin–orbit coupling. The free electrons' damping isn't calculated, but taken as 0.1 eV. The transitions between bands are smeared by 0.1 eV, and their lifetimes, which would smooth peaks and dips, are left out.", "A reflectance is a flat surface's at normal incidence, and the colour is that of its mirror reflection in daylight. They and ε are means over polarisations. The film is free-standing and has that mean ε, and the sunlight is AM1.5G. The sphere is far smaller than the wavelength, and a value for a range is a mean over photon energy. The dip is the lowest clear local minimum from 390 to 750 nm, and its place is only rough.", "The lowest plasmon is taken as the first energy at which ε₁ rises through zero with an ε₂ under 2, or under 5 if that zero is sharp."], "structure": {"cell": {"a": 3.981, "c": 12.001}, "sites": [["Ta", "2g", 0, 0, 0.3299], ["Pt", "1c", 0.5, 0.5, 0], ["Pt", "2e", 0, 0.5, 0.5], ["Pt", "2h", 0.5, 0.5, 0.3378], ["Pt", "4i", 0, 0.5, 0.1765], ["In", "1a", 0, 0, 0]], "relaxed_in": "r²SCAN", "starting_structure": "a calculated one from the Alexandria database"}, "values": {"unscreened_plasma_energy_of_free_electrons_eV": 2.33, "least_unscreened_plasma_energy_over_polarisations_eV": 1.82, "polarisation_of_plasmon_and_onset": "across c", "lowest_plasmon_eV": null, "interband_onset_eV": null, "reflectance_percent": {"450 nm": 60, "550 nm": 58, "633 nm": 55, "650 nm": 54}, "permittivity_at_633_nm": {"ε1": 20, "ε2": 29}, "dip_in_reflectance": {"wavelength_nm": 730, "reflectance_percent": 52}, "interband_ε2": {"0.5 eV": 22, "0.75 eV": 21, "1 eV": 25, "1.25 eV": 39, "1.5 eV": 34, "2 eV": 30, "3 eV": 28, "5 eV": 8.5}, "colour_CIELAB": {"L*": 81, "a*": -1, "b*": -2, "C*": 3}, "sunlight_absorbed_by_an_opaque_piece_percent": 43, "daylight_through_a_10_nm_film_percent": 12, "width_of_hyperbolic_range_eV": 0.0, "absorption_of_a_small_sphere_in_water_um2_per_um3": {"400 to 700 nm": 7.1, "700 to 1350 nm": 2.8}, "mean_interband_ε2_from_800_to_2500_nm": 29}, "ground_state": {"method": "r²SCAN", "program": "dft", "energy_above_hull_meV_per_atom": 53, "magnetic_order": "none"}, "notes_on_the_results": {"notes": ["The free electrons' plasma energy is 2.33 eV (2.5 across c and 1.8 along c). The plasmon is given for light polarised across c, where the crystal conducts best. That polarisation's ε₁ first rises through zero at 0.42 eV, but with an ε₂ of 31 that is too damped to count as a plasmon. That polarisation has no plasmon up to 24 eV.", "Up to 8 eV, the mean ε₂ of the transitions between bands has local peaks of 41 at 1.3 eV and 35 at 2.4 eV. For light polarised across c, the ε₂ of the transitions between bands is already over 1 at 0.3 eV, the lowest energy that is looked at, so no onset is given.", "The absorption of a small sphere of it in water has no strong, clear peak between 0.5 and 5 eV, but rises to 63 μm² per μm³ by 5 eV. The sphere's plasmon needs ε₁ near −3.5 and a small ε₂.", "From 2.60 eV to 3.05 eV, ε₁ is negative for one polarisation and positive for another, and that is the widest of several such stretches. But to count as hyperbolic it has to be larger in size than ε₂ in both, and no such range is 0.05 eV wide. Within that stretch it comes nearest at 2.91 eV, where ε is −3.1 + 29i across c and 3.6 + 32i along c."]}, "run_times": {"this_property": ["r²SCAN single point with independent-particle optics (12 atoms, 324 k-points, 162-point k-mesh for the optics, 215 bands, k·p interpolation between the k-points): 2.1 min on 4 vCPUs (AMD EPYC)."]}}